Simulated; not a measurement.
{"formula": "SrHfO3", "space_group": "P4/mbm", "property": "electric field gradients and quadrupole couplings", "method": {"name": "r²SCAN", "program": "dft", "known_error": "In our tests on 74 crystals, 83 quadrupole couplings of various elements lay typically 10% from the measured ones, and within 25% four times in five, though small ones can be far off."}, "notes": ["The gradients are for atoms at rest. Vzz is the tensor's principal value of largest size. A coupling is the size of eQVzz/h, for the isotope's tabulated quadrupole moment Q (Stone, IAEA, INDC(NDS)-0833, 2021). A site's number counts its element's sites in the structure's order.", "Spin–orbit coupling is left out, which can move the gradients at and beside Hf. In our tests it moved some heavy elements' by next to nothing, and Bi's in Bi₂Se₃ by over half.", "The remaining notes are on the crystal's structure and ground state.", "The gap in r²SCAN is typically 20 to 30% too narrow, by our tests."], "caution": "The crystal's structure or ground state is in some doubt; see the notes after the results.", "structure": {"cell": {"a": 5.748, "c": 4.152}, "sites": [["Sr", "2c", 0, 0.5, 0.5], ["Hf", "2a", 0, 0, 0], ["O", "2b", 0, 0, 0.5], ["O", "4g", 0.1983, 0.6983, 0]], "relaxed_in": "r²SCAN", "starting_structure": "a calculated one from the Materials Project"}, "values": {"sites": {"Sr": {"Vzz_1e21_V_per_m2": 8.42, "asymmetry": 0.42, "isotope": "87Sr", "quadrupole_coupling_size_MHz": 62.1, "highest_NQR_line_MHz": 10.2}, "Hf": {"Vzz_1e21_V_per_m2": 0.98, "asymmetry": 0.0, "isotope": "177Hf", "quadrupole_coupling_size_MHz": 79.5, "highest_NQR_line_MHz": 17.0}, "O1": {"Vzz_1e21_V_per_m2": -1.05, "asymmetry": 0.0, "Vzz_axis": "along c (towards a neighbouring Hf)", "isotope": "17O", "quadrupole_coupling_size_MHz": 0.648, "highest_NQR_line_MHz": 0.194}, "O2": {"Vzz_1e21_V_per_m2": 0.59, "asymmetry": 0.13, "Vzz_axis": "along c", "isotope": "17O", "quadrupole_coupling_size_MHz": 0.367, "highest_NQR_line_MHz": 0.11}}}, "ground_state": {"method": "r²SCAN", "program": "dft", "energy_above_hull_meV_per_atom": 13, "magnetic_order": "none"}, "notes_on_the_results": {"notes": ["By Löwdin's projections, O1's p orbital along the axis of Vzz holds 1.67 electrons, and the two across it 1.67 each on average; O2's p orbital along the axis of Vzz holds 1.67 electrons, and the two across it 1.67 each on average. These counts move charge from anions to cations, so they compare only between sites with like neighbours, and to about 0.03 electron. In our tests an imbalance of under 0.2 electron followed the gradient poorly.", "The remaining notes are on the crystal's structure and ground state.", "The crystal lies 13 meV per atom above another structure of this formula, one from the Materials Project in space group Pnma."]}, "run_times": {"this_property": ["r²SCAN single point with electric field gradients (10 atoms, 300 k-points): 11 s on 4 vCPUs (AMD EPYC).", "r²SCAN single point (10 atoms, 300 k-points): 14 s on 4 vCPUs (AMD EPYC).", "Together these used 1.7 vCPU-minutes."]}}